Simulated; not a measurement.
{"formula": "Hf3Mn2In3", "space_group": "P-62m", "property": "magnetocrystalline anisotropy and orbital moments", "method": {"name": "r²SCAN with spin–orbit coupling, in the projected form, by second variation, summed by tetrahedra, without the spins' canting", "program": "dft", "known_error": "On 20 ferromagnetic metals in our tests, given their measured structures and orders, it had the measured easy direction for 16 and the anisotropy constant within a factor of two for 10, but another order can reverse its sign. r²SCAN has no unique form for spins that can tilt. On 60 random magnets with small cells, in the DFT code but with smearing, older PAW data and coarser k-meshes, the spin–orbit part in its multicollinear form, which we trust less, differed from the projected form's by a median of 21%, and had the other sign for 6."}, "notes": ["The anisotropy field is 2K/M, the magnetic hardness is √(K/μ₀M²), and the bound on the energy product is for a coercivity as large as that field.", "With so heavy an element, second variation can be a third off a self-consistent result.", "The anisotropy is for 0 K, and includes the dipolar energy. We haven't tested the orbital moments against measurements.", "The remaining notes are on the crystal's structure and ground state.", "r²SCAN can give a metal moments that are too large, or that the real one lacks, and can choose the wrong order."], "values": {"anisotropy_constant_MJ_per_m3": 2.07, "anisotropy_energy_meV_per_magnetic_atom": 1.0, "easy_axis": "c", "direction_is_clear_of_the_k_point_error": true, "anisotropy_field_T": 15, "magnetic_hardness_parameter": 4.52, "bound_on_the_energy_product_kJ_per_m3": 25, "spin_magnetisation_T": 0.36, "orbital_moments_μB": {"spins along c": {"Hf": -0.046, "Mn": -0.014}, "spins along a": {"Hf": -0.049, "Mn": -0.012}}}, "structure": {"cell": {"a": 7.41, "c": 3.323}, "sites": [["Hf", "3f", 0.4158, 0, 0], ["Mn", "2d", "1/3", "2/3", 0.5], ["In", "3g", 0.7622, 0, 0.5]], "relaxed_in": "r²SCAN", "starting_structure": "a calculated one from the Alexandria database"}, "ground_state": {"method": "r²SCAN", "program": "dft", "energy_above_hull_meV_per_atom": 49, "magnetic_order": "ferromagnetic"}, "notes_on_the_results": {"notes": ["Spin–orbit coupling is added to the collinear state by second variation. In r²SCAN the spin moments within atomic spheres are Hf −0.33, Mn 3.24 μB. The magnetic atoms are taken to be those of Mn.", "The easy axis is c. Spins at right angles to it, along a, cost 1.02 meV per magnetic atom more, so K = 2.07 MJ/m³, to within about 0.08 from the k-points and how they are summed.", "In meV per magnetic atom, the energy along a less that along c is made of +1.04 from spin–orbit coupling in second variation with smearing, −0.05 from removing the smearing and +0.03 from the dipolar fields between the atoms (without a sample's shape). Half the change in each element's spin–orbit energy is Hf +1.04, Mn +0.06, In −0.02. That splits what two elements cause together equally between them, and would add up to the first part if second order were exact.", "Orbital moments are means over a site's atoms, projected on orthogonalised (Löwdin) atomic orbitals, in second variation, and positive where parallel to the atom's spin.", "The dipolar part is summed over the spin density of the run without spin–orbit coupling. It leaves out each atom's field on itself, taking an atom to be all the points that lie nearest to it.", "In its projected form, r²SCAN sees the spin density only along the direction that is being tested, so a tilt of the spins away from that direction has no exchange field. Symmetry lets the spins cant when they lie along some of these directions. The projected form leaves out the energy of that canting, which can exceed the whole anisotropy, and reverse its sign.", "The finest k-mesh has 2,200 points. The directions' energies are summed on it by tetrahedra, which have no smearing but converge more slowly with the k-mesh. The density, the spin and orbital moments and the elements' shares have a Gaussian smearing of 0.1 eV. The PAW data and the cutoff, of 528 eV, are the defaults of the DFT code."]}, "run_times": {"this_property": ["r²SCAN single point (8 atoms, 275 k-points, spin-polarised): 41 s on 4 vCPUs (Intel Xeon).", "NumPy and SciPy, dipolar sum over the spin density: 6 s on 4 vCPUs (Intel Xeon).", "r²SCAN single point with force-theorem magnetic anisotropy, continued from the converged state (8 atoms, 275 k-points, 2,200-point k-mesh for the non-self-consistent bands, spin-polarised): 7.7 min on 4 vCPUs (Intel Xeon).", "Together these used 34 vCPU-minutes."]}}